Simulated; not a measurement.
{"formula": "LaCo4Si4", "space_group": "I4/m", "property": "electric field gradients and quadrupole couplings", "method": {"name": "r²SCAN", "program": "dft", "known_error": "In our tests on 74 crystals, none a known magnet or with a U, 83 quadrupole couplings lay typically 10% from the measured ones, but small ones can be far off, and in four salts with nearly degenerate d orbitals Fe's Mössbauer splittings were mostly 1.6 to 3 times too large."}, "notes": ["The gradients are for atoms at rest. Vzz is the tensor's principal value of largest size. A coupling is the size of eQVzz/h, for the isotope's tabulated quadrupole moment Q (Stone, IAEA, INDC(NDS)-0833, 2021).", "The remaining notes are on the crystal's structure and ground state.", "r²SCAN puts the magnetic metals Cr, Fe and Co too low in energy beside many of their compounds, so one that has been made can seem unstable, most of all where that element is among its competing phases.", "r²SCAN can give a metal moments that are too large, or that the real one lacks, and can choose the wrong order."], "caution": "Some of these results are doubtful; see the notes after them.", "structure": {"cell": {"a": 7.863, "c": 4.144}, "sites": [["La", "2a", 0, 0, 0], ["Co", "8h", 0.1135, 0.3934, 0], ["Si", "8h", 0.21, 0.6635, 0]], "relaxed_in": "r²SCAN", "starting_structure": "a calculated one from the Alexandria database"}, "values": {"sites": {"La": {"Vzz_1e21_V_per_m2": 10.6, "asymmetry": 0.13, "isotope": "139La", "quadrupole_coupling_size_MHz": 53.0, "highest_NQR_line_MHz": 11.3}, "Co": {"Vzz_1e21_V_per_m2": -5.17, "asymmetry": 0.73, "Vzz_axis": "at right angles to c", "isotope": "59Co", "quadrupole_coupling_size_MHz": 52.5, "highest_NQR_line_MHz": 10.6}, "Si": {"Vzz_1e21_V_per_m2": 4.28, "asymmetry": 0.89}}}, "ground_state": {"method": "r²SCAN", "program": "dft", "energy_above_hull_meV_per_atom": 72, "magnetic_order": "antiferromagnetic", "kind_of_order_is_decided_in_this_method": false}, "notes_on_the_results": {"notes": ["By Löwdin's projections, Co's d orbitals hold 7.98 electrons, and dxy + dx²−y² − (dxz + dyz)/2 − dz² is −0.11, with z along the axis of Vzz. These counts move charge from anions to cations, so they compare only between sites with like neighbours, and to about 0.03 electron. A positive imbalance makes Vzz more positive, but uneven p orbitals, which aren't counted, often outweigh it.", "At La and Si, a coarser mesh of k-points may change the gradient by up to a quarter, or by 0.04 × 10²¹ V/m² where it is small.", "The gradients are those of the magnetic state, whose order, uneven filling of the orbitals or slight distortion can give a site a gradient or an asymmetry that the structure's symmetry forbids. Where it makes a site's atoms differ, the largest is given. Vzz runs from +4.16 to +4.28 at Si. An NQR line leaves out the hyperfine field of that order, which would split it.", "Where the asymmetry is near 1, Vzz's sign and axis say little.", "The remaining notes are on the crystal's structure and ground state.", "The magnetic order is undecided, since the lowest states are too close to rank with confidence.", "In its magnetic order, a distortion strains the crystal by up to 0.3%, which is averaged out in the structure that is given."]}, "run_times": {"this_property": ["r²SCAN single point with electric field gradients, 2 runs (18 atoms, spin-polarised): 95 s (384 k-points) and 2.6 min (768 k-points) on 16 vCPUs (Intel Xeon).", "r²SCAN single point (18 atoms, 384 k-points, spin-polarised): 1.9 min on 16 vCPUs (Intel Xeon).", "Together these used 98 vCPU-minutes."]}}